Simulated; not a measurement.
{"formula": "LiCu2BP2O8(OH)2", "space_group": "P2_12_12_1", "property": "magnetic ground state among collinear orders", "method": {"name": "r²SCAN", "program": "dft", "known_error": "On insulators without a U in our tests, it told rightly whether a magnet has a net moment or is an antiferromagnet in 124 of 135, missed measured ordered moments by 0.4 μB on average, and gave an order to 9 of 22 that really have none. Its competing phases and elements may have used any of our builds. Put on one zero, their energies agreed within 0.13 meV per atom in nine of ten, but about one magnetic run in fifty ended in another state."}, "notes": ["The moments are spins alone, and a site's is that within a sphere whose radius is about 0.4 of its atom's shortest bond.", "A label such as Cu1 counts that element's sites, in the structure's order."], "caution": "Some of these results are doubtful; see the notes after them.", "structure": {"cell": {"a": 5.323, "b": 7.923, "c": 17.457}, "sites": [["Li", "4a", 0.2382, 0.1303, 0.4525], ["Cu", "4a", 0.0347, 0.8234, 0.1573], ["Cu", "4a", 0.0554, 0.163, 0.0181], ["H", "4a", 0.0501, 0.1343, 0.1785], ["H", "4a", 0.1114, 0.1633, 0.7594], ["B", "4a", 0.219, 0.4156, 0.7654], ["P", "4a", 0.0643, 0.4944, 0.908], ["P", "4a", 0.2436, 0.5395, 0.6196], ["O", "4a", 0.0107, 0.5196, 0.5685], ["O", "4a", 0.0246, 0.4327, 0.8239], ["O", "4a", 0.0273, 0.5404, 0.2932], ["O", "4a", 0.0691, 0.6052, 0.1074], ["O", "4a", 0.1306, 0.289, 0.1086], ["O", "4a", 0.1494, 0.5364, 0.7047], ["O", "4a", 0.1913, 0.3508, 0.9528], ["O", "4a", 0.1931, 0.0361, 0.5581], ["O", "4a", 0.2266, 0.2437, 0.7358], ["O", "4a", 0.2367, 0.6499, 0.9076]], "relaxed_in": "r²SCAN", "starting_structure": "a measured one from the Crystallography Open Database"}, "values": {"magnetic_order": "antiferromagnetic", "kind_of_order_is_decided_in_this_method": true, "net_moment_μB_per_formula_unit": 0.0, "site_moments_μB": {"Cu1": [0.72, -0.72], "Cu2": [0.7, -0.7], "O1": [0.06, -0.06], "O3": [0.03, -0.03], "O4": [0.05, -0.05], "O5": [0.05, -0.05], "O10": [0.06, -0.06]}, "list_of_orders": [{"order": "the ground state's order (spins opposed in all of the Cu2–Cu2 pairs at 3.06 Å, all of the Cu1–Cu2 pairs at 3.63 Å, none of the Cu1–Cu1 pairs at 5.13 Å, none of the Cu1–Cu2 pairs at 5.80 Å and all at 5.83 Å)", "energy_meV_per_magnetic_atom": -3.7}, {"order": "spins opposed in all of the Cu2–Cu2 pairs at 3.06 Å, all of the Cu1–Cu2 pairs at 3.63 Å, all of the Cu1–Cu1 pairs at 5.13 Å, none of the Cu1–Cu2 pairs at 5.80 Å and none at 5.83 Å", "energy_meV_per_magnetic_atom": -3.4}, {"order": "spins opposed in all of the Cu2–Cu2 pairs at 3.06 Å, 3/4 of the Cu1–Cu2 pairs at 3.63 Å, half of the Cu1–Cu1 pairs at 5.13 Å, 1/4 of the Cu1–Cu2 pairs at 5.80 Å and 3/4 at 5.83 Å", "energy_meV_per_magnetic_atom": -3.1}, {"order": "parallel spins", "energy_meV_per_magnetic_atom": 0}]}, "ground_state": {"method": "r²SCAN", "program": "dft", "energy_above_hull_meV_per_atom": 0}, "notes_on_the_results": {"notes": ["By their coarse meshes of k-points, the list's energies can be several meV off.", "Spins are opposed in all of the Cu2–Cu2 pairs at 3.06 Å and in all of the Cu1–Cu2 pairs at 3.63 Å. The spins form alternating (010) layers, 1.3 to 2.7 Å apart.", "This is the lowest state found from 43 collinear starts. The list's distances and energies, per Cu, are from rougher runs with fewer k-points, on the structure relaxed from parallel spins. With the full k-points, and relaxed only where that promised a gain, this state lies 3.7 meV per Cu below parallel spins. Relaxing this order promised next to no gain, so its structure is the one to which the parallel start relaxed. In rougher runs, whose k-points may differ, another magnetic order lies only 1.8 meV per Cu above the one that is given, and has a gap in r²SCAN that is about 0.3 eV narrower. The list leaves out further states, from −3.1 up.", "Without a U, the gap in r²SCAN of a compound with moments on an open d shell can be several times too narrow."]}}